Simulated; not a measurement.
{"formula": "Ba2NiPt4Sn3", "space_group": "P-4m2", "property": "electric field gradients and quadrupole couplings", "method": {"name": "r²SCAN", "program": "dft", "known_error": "In our tests on 74 crystals, none a known magnet or with a U, 83 quadrupole couplings lay typically 10% from the measured ones, but small ones can be far off, and in four salts with nearly degenerate d orbitals Fe's Mössbauer splittings were mostly 1.6 to 3 times too large."}, "notes": ["Spin–orbit coupling is left out, which can move the gradients at and beside Pt and Sn. In our tests it moved some heavy elements' by next to nothing, and Bi's in Bi₂Se₃ by over half.", "The gradients are those of the magnetic state, whose order, uneven filling of the orbitals or slight distortion can give a site a gradient or an asymmetry that the structure's symmetry forbids.", "The remaining notes are on the crystal's structure and ground state.", "r²SCAN can give a metal moments that are too large, or that the real one lacks, and can choose the wrong order."], "caution": "Some of these results are doubtful; see the notes after them.", "structure": {"cell": {"a": 4.673, "c": 10.65}, "sites": [["Ba", "2g", 0, 0.5, 0.2445], ["Ni", "1a", 0, 0, 0], ["Pt", "1c", 0.5, 0.5, 0.5], ["Pt", "1d", 0, 0, 0.5], ["Pt", "2g", 0, 0.5, 0.8804], ["Sn", "1b", 0.5, 0.5, 0], ["Sn", "2g", 0, 0.5, 0.6246]], "relaxed_in": "r²SCAN", "starting_structure": "a calculated one from the Alexandria database"}, "values": {"sites": null}, "ground_state": {"method": "r²SCAN", "program": "dft", "energy_above_hull_meV_per_atom": 106, "magnetic_order": "ferromagnetic", "kind_of_order_is_decided_in_this_method": false}, "notes_on_the_results": {"notes": ["The gradients are for atoms at rest. Vzz is the tensor's principal value of largest size, in 10²¹ V/m², and η its asymmetry. A site's number counts its element's sites in the structure's order. None is given as a value, since a gradient at Pt didn't settle.", "At Pt1, Vzz = +10.5 along c and η = 0.02.", "At Pt2, Vzz = +10.5 along c and η = 0.01. A coarser mesh of k-points changes it by 8%.", "The gradient at Pt3 didn't settle, since its Vzz of about +11.40 changes by 3.57 on a coarser mesh of k-points.", "Vzz at other sites: Ba −0.90 to −0.77, Ni +0.32, Sn1 −6.87, Sn2 −2.64. Vzz at Ba and Ni is unsure, since it changes much with the k-points.", "At another element's site that isn't called unsure, a coarser mesh of k-points may change the gradient by up to a quarter, or by 0.04 × 10²¹ V/m² where it is small.", "The remaining notes are on the crystal's structure and ground state.", "The magnetic order is undecided, since an order that lay near or below parallel spins in rougher runs has no final run on this structure.", "A distortion to a lower symmetry shifts atoms by up to 0.04 Å, which is averaged out in the structure that is given."]}, "run_times": {"this_property": ["r²SCAN single point with electric field gradients (20 atoms, 400 k-points, spin-polarised, 800 eV cutoff): 60 min on 16 vCPUs (Intel Xeon).", "r²SCAN single point with electric field gradients (20 atoms, 216 k-points, spin-polarised, 800 eV cutoff): 35 min on 32 vCPUs (Intel Xeon).", "r²SCAN single point (20 atoms, 216 k-points, spin-polarised): 8.0 min on 32 vCPUs (Intel Xeon).", "Together these used 39 vCPU-hours."]}}